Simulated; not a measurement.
{"formula": "HoIr2", "space_group": "Fd-3m", "property": "relaxed structure and ground state", "method": {"name": "r²SCAN+D3", "program": "our DFT code", "in_general": "The crystal is relaxed with density functional theory in our DFT code, a plane-wave PAW code, using r²SCAN+D3, with spin. That is r²SCAN, a meta-GGA functional, with the D3(BJ) correction for dispersion forces. DFT starts from a learned potential's guess (PET-MAD or PET-OMat) where that lies near the starting structure, and from the starting structure too where the guess goes far. A few collinear magnetic orders are tried wherever a moment survives, and the relaxation keeps the starting symmetry unless such an order lowers it. All this is at 0 K, for perfectly ordered crystals, without zero-point energy, spin–orbit coupling or a Hubbard U. D3 adds an attraction between pairs of atoms, whose strength goes by their elements and their numbers of neighbours. It is used with Becke–Johnson damping and without its three-body term. D4 has one, but its pair terms differ too, since they depend on charges and have other fitted numbers. In the binding between layers, chains or molecules, that difference outweighed the triples in about half of 38 crystals that we compared. For some elements the pairs' strength can change abruptly with the number of neighbours, which put steps of up to 75 meV per atom in the energies of their measured crystals as we scaled the cells. Such steps turned up with Cr, Mn, Fe, Co, Ni, Ge, Mo, Tc, Ru, Pd, In, Sn, W, Re, Tl and Pb, though seldom with some of them.", "caveats": ["Holding 4f in the core leaves false steps in formation energy. Beyond La's own error against measurement, our sesquioxides in plain r²SCAN are bound too weakly by 0.4 eV for each Pr, 0.25 for Nd and 0.1 for Sm, and too strongly by up to 0.1 for Tb to Er and 0.2 for Tm.", "The steps are smaller in alloys. The energy above competing phases mostly cancels these steps. A frozen 4f shell overstates the lanthanides' contraction. In our r²SCAN tests against measured cells, insulators' volumes were typically 2% too large with Pr or Nd and 1 to 2% too small with Dy to Tm, against 0.5% too large with Y, La or Lu.", "Our PAW files hold the 4f electrons of Ho in the core, as those of a trivalent ion, so its 4f moments and levels are left out unless a method treats that shell by name."]}, "notes": ["Ho is calculated as trivalent, with its 4f electrons held in the core, so their moment and levels are left out. Its PAW file is pslibrary's, regenerated by Quantum ESPRESSO 7.5's atomic code with an added f projector that was set by agreement with VASP.", "Holding 4f in the core leaves false steps in formation energy. Beyond La's own error against measurement, our sesquioxides in plain r²SCAN are bound too weakly by 0.4 eV for each Pr, 0.25 for Nd and 0.1 for Sm, and too strongly by up to 0.1 for Tb to Er and 0.2 for Tm. Gd's and Lu's, with 4f in the valence, are 0.15 and 0.2 too weak on that scale. The steps are smaller in alloys. The energy above competing phases mostly cancels these steps. A frozen 4f shell overstates the lanthanides' contraction. In our r²SCAN tests against measured cells, insulators' volumes were typically 2% too large with Pr or Nd and 1 to 2% too small with Dy to Tm, against 0.5% too large with Y, La or Lu."], "values": {"volume_Å3_per_atom": 17.42, "density_g_per_cm3": 17.46, "formation_energy_eV_per_atom": -0.911, "band_gap_eV": 0.0, "magnetic_order_without_4f_moments": "none"}, "structure": {"origin_choice": 2, "cell": {"a": 7.477}, "sites": [["Ho", "8a", 0.125, 0.125, 0.125], ["Ir", "16d", 0.5, 0.5, 0.5]], "relaxed_in": "r²SCAN+D3", "starting_structure": "a measured one from the Crystallography Open Database", "before_relaxation": {"space_group": "Fd-3m", "origin_choice": 2, "cell": {"a": 7.503}, "sites": [["Ho", "8a", 0.125, 0.125, 0.125], ["Ir", "16d", 0.5, 0.5, 0.5]]}}, "measured": ["Measured at an unlisted temperature: a = 7.503 Å (Felcher and Koehler, Physical Review 131, 1518, 1963; COD 1523599). The relaxed volume is 1.0% smaller."], "notes_on_the_results": {"notes": ["Relaxed HoIr₂: space group Fd-3m, 6 atoms in the primitive cell, 17.42 Å³ per atom, 17.46 g/cm³", "Neighbours: Ho has 12 Ir at 3.10 Å and 4 Ho at 3.24 Å. Ir has 6 Ir at 2.64 Å and 6 Ho at 3.10 Å [icosahedron].", "Formation energy: −0.911 eV per atom, from hcp Ho (space group P6_3/mmc, with weak ferromagnetic 5d moments in r²SCAN+D3) and fcc Ir (space group Fm-3m).", "Magnetism: no moments. No lower state came from starting with parallel spins. Ho's 4f moment is left out, since its 4f electrons are held in the core.", "Band gap (r²SCAN+D3): none, so it is a metal. The density of states at the Fermi level, averaged over about 0.1 eV, is 0.51 per eV per atom."]}, "run_times": {"this_calculation": ["Our DFT code, r²SCAN+D3 single point, 5 runs (6 atoms): from 7 s (7×7×7 k-mesh, light settings) to 11 s (1,024 k-points) on 4 vCPUs (Intel Xeon), summing to 46 s.", "Our DFT code, r²SCAN+D3 relaxation (6 atoms, 7×7×7 k-mesh, 5 steps): 12 s on 4 vCPUs (Intel Xeon).", "Our DFT code, r²SCAN+D3 single point with band energies (6 atoms, 432 k-points, bands at 83 k-points): 13 s on 4 vCPUs (Intel Xeon).", "s-dftd3, D3 dispersion energies at several volumes (6 atoms): 2 s on 4 vCPUs (AMD EPYC).", "Together these used 4.9 vCPU-minutes."]}}